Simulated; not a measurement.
{"material": "amorphous SiO₂/largely crystalline HfO₂ with an oxide layer of 75% Eu and 25% Ga", "family": "dipole layers between amorphous silica and largely crystalline hafnia", "design": {"dopant": "Ga", "codopant": "Eu", "share": 75}, "added_cations_1e14_per_cm2": {"Eu": 5.44, "Ga": 1.81}, "method": "Learned potentials made this structure. NEP89 quenched the two films, and PET-MAD relaxed them, and then, with every mass set to 25 u, melted the middle of the stack at 5000 K, held it at 3200 K for 4.5 ps, cooled it to 1400 K in 9 ps and then to 100 K, and relaxed it. r²SCAN in VASP at 420 eV (PAW, Γ point, dipole correction) then relaxed it for up to 12 steps, towards 0.12 eV/Å. Atoms tagged 0 stayed where the potentials put them, and those tagged 2 moved as one body. A threshold shift is the vacuum step of a blank, which is the same stack with a layer of HfO₂, less this stack's. The learned potential is poor for open 4f shells, so it melted Y in place of Eu, and only the DFT relaxation tells the two apart. There Eu is trivalent, with its 4f electrons held in the core, so their levels are left out of the gap. Our DFT code has no PAW file of Eu, Gd or Yb with 4f in the core, so VASP calculated these cells. The undoped ones are our DFT code's.", "check_against_measurements": "This method missed its check: for six elements, differences between mean shifts were 0.32 V off, where 0.25 was allowed and predicting no change gives 0.44. That supports a large change's direction, and not its size. The other quantities are unchecked. No measured shift was compared for Eu. No measured shift was compared for Ga.", "limits": "There is no silicon channel, gate metal or fixed charge, and the layer was put at the interface by hand. The potentials have no explicit long-range electrostatics. PET-MAD's energies favour large dipoles more than r²SCAN's do, so it probably exaggerates differences between layers. The slab's free faces can set its gap. The melt's height is fixed by an assumed volume for each oxide, which the added thickness mostly repeats.", "note": "This is one small glass. Its step scatters from glass to glass by 0.6 to 1.2 V, depending on the layer, so only the mean of many is a prediction. A state's shares are of its weight inside VASP's PAW spheres, and another division would give other shares.", "zero_of_the_shifts": "The blank only adds HfO₂ to HfO₂, which should shift nothing, yet its vacuum step lies 0.26 ± 0.05 V from that of the stack with no layer, for an unknown cause. So the zero of these shifts is unsure by about that much, and those from the blank were mostly more negative than the measured ones.", "threshold_shift_of_all_cells_V": {"mean": -0.338, "standard_error": 0.074, "cells": 128, "mean_from_the_stack_with_no_layer": -0.073}, "r2SCAN": {"vacuum_step_hafnia_less_silica_eV": -0.837, "slab_gap_eV": 4.219, "highest_filled_state_shares": {"Si": 0.0, "O": 0.89, "Hf": 0.03, "Eu": 0.08, "Ga": 0.0}, "lowest_empty_state_shares": {"Si": 0.0, "O": 0.13, "Hf": 0.87, "Eu": 0.0, "Ga": 0.0}, "threshold_shift_V": -0.942, "largest_force_left_eV_per_angstrom": 0.285, "dopants": {"Eu": {"effective_coordination_number": 4.92, "oxygen_bond_angstrom": 2.302, "share_of_its_oxygens_on_Si": 0.36, "share_of_its_oxygens_on_Hf": 0.6}, "Ga": {"effective_coordination_number": 3.9, "oxygen_bond_angstrom": 1.843, "share_of_its_oxygens_on_Si": 0.5, "share_of_its_oxygens_on_Hf": 0.25}}, "Si_O_Si_bridges": 43, "oxygens_on_one_Si": 10, "O_O_bonds": 0}, "structure_from_the_learned_potentials": {"cell_angstrom": [10.5, 10.5, 29.0], "elements": "Si O O Si O O O O O O O O O O Si O O O O Si O Si O Si O O O Si O O Si O Si Si O O O O O Si O O Si Si Si Si Si O O O O O O Si Si O O O Si Si Si Si O O O O O O Si Si O O O O O Hf O O Hf Hf O O O Hf Hf O Hf O Hf O O Hf O O O O O O O O O O Hf Hf O Hf O Hf Hf Hf O O Hf O O O O O O O O Hf O O O O O O Hf O O Hf O Hf Hf O Hf O Hf Hf Hf O O O O O O Eu Eu Ga O O O O O Eu Eu O O Eu O Eu O Ga", "tags": "01100000110010110111111101010010011001101110101111100110110000110000011012222112121222122211122222122121112111112111221112112121122211112221212211111111111111111111", "positions_angstrom": [[5.218, 5.362, 7.956], [1.143, 5.359, 11.596], [7.94, 4.217, 9.581], [4.324, 3.213, 6.068], [1.137, 1.319, 5.883], [6.629, 0.207, 6.086], [0.399, 10.289, 8.038], [4.559, 6.758, 7.398], [2.652, 4.034, 9.992], [0.837, 10.358, 12.152], [2.836, 3.386, 5.426], [2.194, 7.564, 6.613], [0.948, 8.558, 9.936], [7.838, 1.337, 8.203], [1.463, 3.115, 9.355], [9.62, 6.136, 10.146], [4.456, 1.588, 6.196], [8.994, 9.263, 9.611], [1.95, 6.188, 14.257], [5.799, 2.599, 12.792], [5.335, 9.645, 12.929], [3.526, 8.14, 10.152], [2.738, 8.9, 11.465], [3.47, 6.012, 13.796], [0.028, 6.51, 5.465], [6.134, 3.449, 14.134], [10.154, 7.907, 7.618], [10.247, 6.116, 11.672], [5.563, 3.87, 5.191], [4.366, 4.037, 7.49], [0.294, 1.385, 11.625], [4.326, 9.26, 6.245], [7.028, 4.199, 5.893], [9.352, 4.878, 9.106], [9.245, 5.606, 12.815], [3.38, 8.829, 8.609], [7.637, 2.713, 6.102], [5.867, 2.524, 9.377], [0.125, 7.735, 12.181], [1.472, 2.885, 6.162], [2.946, 6.62, 10.115], [4.993, 8.078, 10.838], [6.401, 1.048, 9.014], [0.607, 7.782, 6.295], [2.651, 5.287, 11.023], [0.201, 0.11, 6.416], [8.398, 10.289, 10.714], [4.05, 7.515, 13.394], [1.318, 1.858, 10.425], [6.638, 7.27, 12.809], [8.276, 9.532, 12.132], [1.792, 2.91, 7.754], [9.182, 0.542, 6.105], [5.304, 8.046, 12.476], [6.413, 3.909, 10.046], [9.522, 5.233, 7.515], [5.507, 5.184, 9.536], [3.588, 5.189, 12.341], [10.381, 8.952, 8.851], [7.81, 1.194, 6.601], [5.103, 0.162, 6.638], [3.623, 8.076, 7.184], [0.001, 3.794, 9.429], [6.178, 3.694, 11.621], [5.194, 0.178, 8.245], [0.514, 9.245, 5.581], [6.644, 5.122, 7.188], [0.252, 3.848, 5.689], [9.777, 5.136, 5.927], [1.102, 8.884, 11.502], [0.198, 2.308, 12.943], [8.309, 4.967, 5.206], [7.459, 4.856, 15.772], [5.563, 8.469, 21.984], [5.565, 5.75, 21.799], [2.067, 7.005, 23.381], [2.066, 5.751, 21.799], [4.001, 2.729, 16.174], [9.293, 6.135, 19.659], [5.561, 1.749, 23.373], [7.368, 9.736, 20.19], [3.812, 0.456, 23.737], [3.811, 9.781, 20.209], [7.312, 9.587, 22.27], [0.314, 4.342, 22.287], [2.061, 3.224, 21.991], [7.769, 6.484, 16.958], [7.31, 2.896, 23.807], [9.06, 1.749, 23.375], [9.063, 3.228, 21.994], [6.11, 7.388, 16.588], [3.061, 1.182, 16.801], [9.314, 2.292, 18.733], [7.312, 8.151, 23.803], [2.057, 0.501, 21.786], [9.067, 5.755, 21.806], [9.06, 0.502, 21.786], [2.065, 8.471, 21.983], [1.627, 7.766, 17.002], [0.311, 2.896, 23.809], [5.562, 0.498, 21.785], [1.567, 2.017, 18.264], [3.813, 4.339, 22.28], [7.476, 3.304, 18.482], [0.306, 4.587, 20.054], [5.572, 5.764, 19.626], [3.815, 8.153, 23.802], [2.275, 5.919, 19.589], [5.456, 4.036, 15.976], [0.327, 3.546, 18.083], [5.825, 9.939, 17.79], [3.794, 4.661, 20.185], [5.564, 7.003, 23.382], [2.182, 9.986, 18.034], [7.052, 1.628, 19.505], [7.191, 4.388, 20.209], [7.31, 0.455, 23.742], [3.817, 5.708, 23.754], [8.972, 4.807, 18.097], [4.346, 5.39, 14.998], [1.639, 5.106, 17.885], [3.814, 9.588, 22.266], [9.274, 10.083, 17.885], [7.321, 6.738, 19.203], [7.314, 5.708, 23.76], [3.972, 6.958, 18.969], [9.064, 8.474, 21.992], [0.337, 10.102, 20.04], [8.887, 0.482, 19.662], [5.564, 3.223, 21.988], [0.321, 5.708, 23.763], [2.06, 1.749, 23.374], [0.219, 3.695, 15.974], [5.56, 0.241, 19.55], [0.435, 8.706, 18.27], [7.115, 1.618, 12.839], [0.315, 9.589, 22.268], [0.309, 0.454, 23.743], [9.066, 7.006, 23.388], [2.306, 0.596, 19.665], [7.313, 4.342, 22.285], [9.018, 1.753, 15.167], [3.811, 2.897, 23.803], [0.318, 8.152, 23.802], [3.997, 1.386, 18.795], [9.439, 7.347, 17.996], [9.375, 1.074, 10.897], [0.749, 6.094, 15.971], [8.509, 7.733, 13.631], [0.296, 2.088, 14.883], [6.775, 2.398, 16.826], [9.179, 6.902, 15.499], [7.644, 9.581, 14.759], [1.791, 1.116, 15.143], [4.404, 1.825, 12.836], [4.322, 8.417, 17.139], [3.398, 0.142, 13.645], [5.891, 4.69, 17.938], [3.927, 10.196, 15.699], [7.687, 0.366, 16.478], [0.654, 7.269, 19.773], [8.345, 3.658, 14.238], [6.886, 0.213, 10.304], [7.019, 10.368, 13.257]]}, "structure_after_r2SCAN": {"cell_angstrom": [10.5, 10.5, 29.0], "elements": "Si O O Si O O O O O O O O O O Si O O O O Si O Si O Si O O O Si O O Si O Si Si O O O O O Si O O Si Si Si Si Si O O O O O O Si Si O O O Si Si Si Si O O O O O O Si Si O O O O O Hf O O Hf Hf O O O Hf Hf O Hf O Hf O O Hf O O O O O O O O O O Hf Hf O Hf O Hf Hf Hf O O Hf O O O O O O O O Hf O O O O O O Hf O O Hf O Hf Hf O Hf O Hf Hf Hf O O O O O O Eu Eu Ga O O O O O Eu Eu O O Eu O Eu O Ga", "tags": "01100000110010110111111101010010011001101110101111100110110000110000011012222112121222122211122222122121112111112111221112112121122211112221212211111111111111111111", "positions_angstrom": [[5.218, 5.362, 7.956], [1.261, 5.342, 11.532], [8.007, 4.2, 9.501], [4.324, 3.213, 6.068], [1.137, 1.319, 5.883], [6.629, 0.207, 6.086], [0.399, 10.289, 8.038], [4.559, 6.758, 7.398], [2.762, 4.003, 9.973], [0.891, 10.358, 12.087], [2.836, 3.386, 5.426], [2.194, 7.564, 6.613], [0.966, 8.551, 9.907], [7.838, 1.337, 8.203], [1.539, 3.116, 9.348], [9.684, 6.135, 10.145], [4.456, 1.588, 6.196], [8.992, 9.3, 9.584], [2.08, 6.424, 14.003], [5.946, 2.725, 12.791], [5.55, 9.728, 12.696], [3.559, 8.138, 10.103], [2.783, 8.891, 11.407], [3.611, 6.206, 13.643], [0.028, 6.51, 5.465], [6.245, 3.761, 13.987], [10.154, 7.907, 7.618], [10.367, 6.088, 11.654], [5.563, 3.87, 5.191], [4.366, 4.037, 7.49], [0.404, 1.388, 11.545], [4.326, 9.26, 6.245], [7.028, 4.199, 5.893], [9.42, 4.881, 9.107], [9.404, 5.56, 12.809], [3.38, 8.829, 8.609], [7.637, 2.713, 6.102], [5.871, 2.56, 9.286], [0.203, 7.716, 12.143], [1.472, 2.885, 6.162], [3.014, 6.61, 10.043], [5.065, 8.144, 10.673], [6.398, 1.066, 9.011], [0.607, 7.782, 6.295], [2.766, 5.283, 10.968], [0.201, 0.11, 6.416], [8.458, 10.36, 10.687], [4.214, 7.69, 13.244], [1.419, 1.807, 10.329], [6.723, 7.231, 12.558], [8.406, 9.62, 12.113], [1.792, 2.91, 7.754], [9.182, 0.542, 6.105], [5.468, 8.134, 12.28], [6.486, 3.912, 9.969], [9.522, 5.233, 7.515], [5.55, 5.189, 9.525], [3.75, 5.282, 12.26], [10.381, 8.952, 8.851], [7.81, 1.194, 6.601], [5.103, 0.162, 6.638], [3.623, 8.076, 7.184], [0.089, 3.823, 9.448], [6.372, 3.653, 11.528], [5.194, 0.178, 8.245], [0.514, 9.245, 5.581], [6.644, 5.122, 7.188], [0.252, 3.848, 5.689], [9.777, 5.136, 5.927], [1.149, 8.873, 11.47], [0.443, 2.357, 12.82], [8.309, 4.967, 5.206], [7.753, 5.206, 15.477], [6.081, 8.586, 21.716], [6.082, 5.867, 21.532], [2.584, 7.122, 23.113], [2.583, 5.868, 21.532], [4.555, 2.968, 16.106], [9.818, 6.256, 19.437], [6.079, 1.866, 23.105], [7.875, 9.894, 19.945], [4.329, 0.573, 23.47], [4.293, 9.878, 19.956], [7.83, 9.704, 22.002], [0.831, 4.459, 22.019], [2.578, 3.341, 21.723], [8.159, 6.635, 16.849], [7.828, 3.013, 23.539], [9.578, 1.866, 23.108], [9.581, 3.344, 21.726], [6.387, 7.304, 16.49], [3.604, 1.387, 16.602], [9.832, 2.481, 18.674], [7.83, 8.268, 23.535], [2.574, 0.618, 21.518], [9.585, 5.872, 21.538], [9.578, 0.619, 21.519], [2.583, 8.588, 21.715], [2.07, 7.902, 16.751], [0.829, 3.013, 23.541], [6.079, 0.615, 21.518], [2.09, 2.156, 18.053], [4.331, 4.456, 22.012], [7.981, 3.45, 18.201], [0.804, 4.714, 19.82], [6.033, 5.882, 19.403], [4.332, 8.27, 23.534], [2.753, 5.991, 19.365], [5.765, 4.481, 15.782], [0.818, 3.64, 17.885], [6.158, 9.937, 17.562], [4.304, 4.749, 19.94], [6.082, 7.12, 23.114], [2.664, 10.126, 17.782], [7.554, 1.572, 18.782], [7.68, 4.424, 19.954], [7.828, 0.572, 23.474], [4.334, 5.825, 23.486], [9.456, 4.958, 17.825], [4.426, 5.68, 14.937], [2.099, 5.196, 17.658], [4.332, 9.704, 21.998], [9.816, 10.209, 17.68], [7.816, 6.814, 19.046], [7.832, 5.825, 23.492], [4.415, 7.032, 18.781], [9.582, 8.591, 21.724], [0.85, 10.204, 19.804], [9.41, 0.611, 19.405], [6.081, 3.34, 21.72], [0.839, 5.825, 23.495], [2.578, 1.866, 23.106], [0.526, 3.738, 15.824], [6.038, 0.27, 19.284], [0.928, 8.843, 18.067], [7.256, 1.742, 13.066], [0.833, 9.706, 22.0], [0.826, 0.571, 23.475], [9.584, 7.123, 23.12], [2.818, 0.708, 19.418], [7.831, 4.458, 22.017], [9.484, 1.594, 15.008], [4.329, 3.014, 23.535], [0.836, 8.269, 23.534], [4.512, 1.497, 18.591], [9.907, 7.507, 17.848], [9.457, 1.138, 10.841], [0.992, 6.213, 15.814], [8.572, 7.697, 13.551], [0.675, 2.157, 14.731], [7.475, 2.776, 16.359], [9.506, 7.183, 15.432], [7.712, 9.567, 14.736], [2.25, 1.341, 15.024], [4.572, 1.928, 12.754], [4.565, 8.46, 16.834], [3.549, 0.167, 13.446], [6.387, 4.789, 17.762], [4.353, 10.39, 15.466], [8.071, 0.487, 16.364], [1.189, 7.373, 19.533], [8.556, 3.567, 14.257], [6.932, 0.308, 10.334], [7.166, 10.443, 13.26]]}, "run_times": ["melt and quench of 2 cells with the learned potential PET-MAD, 64 runs (164 atoms): 2,820 to 4,438 s each on 4 vCPUs (AMD EPYC, Intel Xeon).", "r²SCAN relaxation in VASP, 128 runs (164 atoms): 998 to 4,667 s each on 16 vCPUs (AMD EPYC, Intel Xeon).", "HSE06 single point in VASP, 4 runs (164 atoms): 1,735 to 1,908 s each on 16 vCPUs (AMD EPYC, Intel Xeon)."]}